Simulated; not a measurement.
{"formula": "Ni5Se8", "space_group": "F-43m", "property": "relaxed structure and formation energy", "method": {"name": "r²SCAN", "program": "dft", "known_error": "On compounds other than oxides and halides in our tests, it missed measured formation enthalpies by 0.06 eV per atom and volumes by 1.6% on average. Its competing phases and elements may have used any of our builds. Put on one zero, their energies agreed within 0.13 meV per atom in nine of ten, but about one magnetic run in fifty ended in another state."}, "notes": ["A learned potential took the relaxation's first steps, and DFT finished it. No distortion of lower symmetry was looked for, except any that an order of spins or orbitals brings, so the crystal may be unstable against one.", "The hull is built from a list of measured and predicted phases of these elements, in the same method. Most of those were relaxed by a learned potential and then loosely by DFT, which in a few left the potential's cell as it was.", "In our tests the cohesive energies of 22 transition metals missed by 0.4 eV per atom on average, and a compound carries its elements' errors in proportion.", "The states at the Fermi level are averaged over about 0.1 eV.", "A label such as Ni1 counts that element's sites, in the structure's order.", "The formation energy is relative to ferromagnetic fcc Ni and trigonal Se.", "Our list of phases has no other structure of this formula, so none was compared."], "structure": {"cell": {"a": 9.891}, "sites": [["Ni", "4a", 0, 0, 0], ["Ni", "16e", 0.3778, 0.3778, 0.3778], ["Se", "16e", 0.1339, 0.1339, 0.1339], ["Se", "16e", 0.6164, 0.6164, 0.6164]], "relaxed_in": "r²SCAN", "before_relaxation": {"source": "a calculated one from the Alexandria database", "space_group": "F-43m", "cell": {"a": 9.963}, "sites": [["Ni", "4a", 0, 0, 0], ["Ni", "16e", 0.3779, 0.3779, 0.3779], ["Se", "16e", 0.1342, 0.1342, 0.1342], ["Se", "16e", 0.6163, 0.6163, 0.6163]]}}, "values": {"formation_energy_eV_per_atom": -0.335, "energy_above_hull_meV_per_atom": 13, "cohesive_energy_eV_per_atom": 3.68, "band_gap_eV": 0.0, "states_at_fermi_level_per_eV_per_atom": 0.53, "unenhanced_sommerfeld_coefficient_mJ_per_K2_per_mol_of_atoms": 1.24, "density_g_per_cm3": 6.35, "volume_Å3_per_atom": 18.61, "magnetic_order": "none", "dimensions_of_bonding": 3, "is_polar": false, "nearest_neighbours_Å": {"Ni–Se": 2.29}, "neighbours": {"Ni1": "4 Se at 2.29 Å [NiSe₄ tetrahedron]", "Ni2": "6 Se (3 at 2.36 and 3 at 2.42 Å) [NiSe₆ octahedron, angles 84 to 94°]", "Se1": "4 Ni (1 at 2.29 and 3 at 2.42 Å)", "Se2": "3 Ni at 2.36 Å"}, "shortest_distances_of_other_pairs_Å": {"Ni–Ni": 3.42}, "lowest_mixture_of_other_formulas": [{"formula": "Ni3Se4", "space_group": "Fd-3m", "share_of_atoms": 0.538, "formation_energy_eV_per_atom": -0.368, "structure_is_from": "the Materials Project"}, {"formula": "NiSe2", "space_group": "Pa-3", "share_of_atoms": 0.462, "formation_energy_eV_per_atom": -0.325, "structure_is_from": "the Materials Project"}], "energy_above_that_mixture_meV_per_atom": 13}, "notes_on_the_results": {"notes": ["Through its 4 Se, Ni1 shares corners with 12 Ni (Ni–Se–Ni 121°). Through its 6 Se, Ni2 shares edges with 6 Ni, and corners with 3 Ni (Ni–Se–Ni 121°).", "The relaxed crystal is itself among the listed phases, one from Alexandria.", "Weak moments appear on a coarse mesh of k-points, but not on the finest."]}, "run_times": {"relaxation_and_ground_state": ["The learned potential PET-OMat, first guess at the structure, which DFT may not use (13 atoms): 8 s on 4 vCPUs (AMD EPYC).", "r²SCAN single point, 20 runs (13 atoms): from 16 s (6×6×6 k-mesh, light settings) to 66 s (7×7×7 k-mesh, spin-polarised) on 4 vCPUs (AMD EPYC), summing to 12 min.", "r²SCAN single point, 7 runs (spin-polarised, light settings): from 18 s (13 atoms, 5×5×5 k-mesh) to 37 s (26 atoms, 108 k-points) on 16 vCPUs (AMD EPYC), summing to 3.1 min.", "r²SCAN relaxation (13 atoms, 6×6×6 k-mesh, spin-polarised, 5 steps): 17 s on 16 vCPUs (AMD EPYC).", "r²SCAN single point with band energies (13 atoms, 6×6×6 k-mesh, bands at 45 k-points): 29 s on 4 vCPUs (AMD EPYC).", "Together these used 1.7 vCPU-hours."]}}